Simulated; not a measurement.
{"formula": "La6Mg23Se", "space_group": "Fm-3m", "property": "relaxed structure and formation energy", "method": {"name": "r²SCAN", "program": "dft", "known_error": "On alloys and other crystals with few anions or none in our tests, it missed measured formation enthalpies by 0.05 eV per atom and volumes by 1.5% on average. Its competing phases and elements may have used any of our builds. Put on one zero, their energies agreed within 0.13 meV per atom in nine of ten, but about one magnetic run in fifty ended in another state."}, "notes": ["A learned potential took the relaxation's first steps, and DFT finished it. No distortion of lower symmetry was looked for, except any that an order of spins or orbitals brings, so the crystal may be unstable against one.", "The hull is built from a list of measured and predicted phases of these elements, in the same method. Most of those were relaxed by a learned potential and then loosely by DFT, which in a few left the potential's cell as it was.", "The states at the Fermi level are averaged over about 0.1 eV.", "A label such as Mg1 counts that element's sites, in the structure's order.", "The formation energy is relative to double hcp La, hcp Mg and trigonal Se.", "Our list of phases has no other structure of this formula, so none was compared."], "values": {"formation_energy_eV_per_atom": -0.277, "energy_above_hull_meV_per_atom": 0, "cohesive_energy_eV_per_atom": 2.46, "band_gap_eV": 0.0, "states_at_fermi_level_per_eV_per_atom": 0.67, "unenhanced_sommerfeld_coefficient_mJ_per_K2_per_mol_of_atoms": 1.59, "density_g_per_cm3": 3.12, "volume_Å3_per_atom": 26.12, "magnetic_order": "none", "dimensions_of_bonding": 3, "is_polar": false, "nearest_neighbours_Å": {"Mg–Mg": 2.99, "La–Se": 3.05}, "neighbours": {"La": "1 Se at 3.05 Å and 12 Mg (4 at 3.55, 4 at 3.61 and 4 at 3.71 Å)", "Mg1": "8 Mg at 3.11 Å [cube]", "Mg2": "8 Mg (4 at 2.99 and 4 at 3.19 Å) and 4 La at 3.71 Å [icosahedron]", "Mg3": "10 Mg (7 at 3.11 to 3.19 and 3 at 3.59 Å) and 3 La at 3.55 Å", "Mg4": "9 Mg (3 at 2.99, 3 at 3.17 and 3 at 3.21 Å) and 3 La at 3.61 Å [icosahedron]", "Se": "6 La at 3.05 Å [SeLa₆ octahedron]"}, "lowest_mixture_of_other_formulas": [{"formula": "LaMg3", "space_group": "Fm-3m", "share_of_atoms": 0.473, "formation_energy_eV_per_atom": -0.152, "structure_is_from": "the Materials Project"}, {"formula": "La2Mg17", "space_group": "P6_3/mmc", "share_of_atoms": 0.461, "formation_energy_eV_per_atom": -0.093, "structure_is_from": "the Materials Project"}, {"formula": "LaSe", "space_group": "Fm-3m", "share_of_atoms": 0.067, "formation_energy_eV_per_atom": -2.256, "structure_is_from": "the Materials Project"}], "energy_above_that_mixture_meV_per_atom": -12}, "structure": {"cell": {"a": 14.634}, "sites": [["La", "24e", 0.2919, 0, 0], ["Mg", "4a", 0, 0, 0], ["Mg", "24d", 0, 0.25, 0.25], ["Mg", "32f", 0.1227, 0.1227, 0.1227], ["Mg", "32f", 0.3274, 0.3274, 0.3274], ["Se", "4b", 0.5, 0.5, 0.5]], "relaxed_in": "r²SCAN", "before_relaxation": {"source": "a guess, made by putting other elements into another crystal's structure, and relaxing or resizing it with learned potentials", "space_group": "Fm-3m", "cell": {"a": 14.599}, "sites": [["La", "24e", 0.2928, 0, 0], ["Mg", "4a", 0, 0, 0], ["Mg", "24d", 0, 0.25, 0.25], ["Mg", "32f", 0.1213, 0.1213, 0.1213], ["Mg", "32f", 0.3278, 0.3278, 0.3278], ["Se", "4b", 0.5, 0.5, 0.5]]}}, "notes_on_the_results": {"notes": ["The relaxed crystal is itself among the listed phases, one built by analogy with a form of Ce₆Mg₂₃As.", "No lower state came from starting with parallel or opposed spins. The first, coarse run had moments, which died in the relaxation."]}, "run_times": {"relaxation_and_ground_state": ["The learned potential PET-MAD, first guess at the structure, which DFT may not use (30 atoms): 13 s on 4 vCPUs (AMD EPYC).", "r²SCAN single point, 2 runs (30 atoms): 15 s (4×4×4 k-mesh, light settings) and 93 s (16 k-points, spin-polarised) on 4 vCPUs (Intel Xeon).", "r²SCAN single point, 8 runs: from 9 s (30 atoms, 5×5×5 k-mesh) to 57 s (60 atoms, 32 k-points, spin-polarised, light settings) on 16 vCPUs, summing to 4.0 min.", "r²SCAN relaxation (30 atoms, 4×4×4 k-mesh, spin-polarised, 5 steps): 26 s on 16 vCPUs (AMD EPYC).", "r²SCAN single point with band energies (30 atoms, 4×4×4 k-mesh, bands at 32 k-points): 22 s on 16 vCPUs (Intel Xeon).", "Together these used 85 vCPU-minutes."]}}